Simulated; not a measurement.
{"formula": "Ga3AlN4", "space_group": "Pm", "property": "point defect", "of": {"defect": "Ga vacancy", "site": ["Ga", "1a", 0.4994, 0, 0.6653]}, "method": {"name": "r²SCAN supercell at one k-point, searched from several starting structures in PBEsol, corrected for its size, and set against HSE06's band edges", "program": "VASP 6.6.1, with our DFT code for the band edges and the permittivity, and pydefect 0.10.1 for the correction", "known_error": "This sort of defect wasn't checked systematically, but donors' levels deeper than 0.1 eV were 0.4 eV from measured ones on average, and anion vacancies' 0.6 eV; formation energies were 0.5 eV off for Schottky and Frenkel pairs, nearly all in halides, and a like calculation of neutral oxygen vacancies was 0.8 eV off."}, "notes": ["At a charge of −1 or above, the vacancy's holes can bond the anions around it in many ways. So further starting structures brought those anions together, or moved one towards the empty site. The most promising new structures, if any, were also relaxed in r²SCAN, and count where it finds them clearly lower. A still lower one isn't ruled out.", "N₂ is taken as no richer than at 1000 K and 1 bar, and all else is at 0 K.", "The remaining notes are on the crystal's structure and ground state.", "The gap in r²SCAN is typically 20 to 30% too narrow, by our tests."], "caution": "Some of these results are doubtful; see the notes after them.", "values": {"host_band_gap_eV": 3.72, "stable_charges": null, "transition_levels": [{"charges": "+3/+1", "above_valence_band_eV": null, "below_conduction_band_eV": null}, {"charges": "+1/0", "above_valence_band_eV": null, "below_conduction_band_eV": null}, {"charges": "0/-1", "above_valence_band_eV": 1.67, "below_conduction_band_eV": 2.05}, {"charges": "-1/-2", "above_valence_band_eV": 2.1, "below_conduction_band_eV": 1.62}, {"charges": "-2/-3", "above_valence_band_eV": 2.65, "below_conduction_band_eV": 1.07}], "formation_energy_with_fermi_level_at_valence_band_top_eV": {"+3": 5.12, "+2": 5.99, "+1": null, "0": 7.0, "-1": 8.68, "-2": 10.77, "-3": 13.42}, "formation_energy_with_fermi_level_in_mid_gap_eV": 6.82, "growth_for_these_energies": {"favours_the_defect": "most", "chemical_potentials_from_elements_at_0_K_eV": {"Ga": -0.28}, "in_equilibrium_with": ["N₂ gas at 1000 K and 1 bar", "solid GaN from the Materials Project"]}, "opposite_growth": {"chemical_potentials_from_elements_at_0_K_eV": {"Ga": 0.0}, "in_equilibrium_with": ["elemental Ga"], "adds_to_formation_energy_eV": 0.28}, "unpaired_electrons": {"+3": 0, "+1": 0, "0": 3, "-1": 2, "-2": 1, "-3": 0}}, "structure": {"cell": {"a": 5.139, "b": 3.163, "c": 5.477, "beta": 90.04}, "sites": [["Ga", "1a", 0, 0, 0], ["Ga", "1a", 0.4994, 0, 0.6653], ["Ga", "1b", 0.0001, 0.5, 0.4964], ["Al", "1b", 0.4987, 0.5, 0.1642], ["N", "1a", 0.3819, 0, 0.0055], ["N", "1a", 0.879, 0, 0.6653], ["N", "1b", 0.3798, 0.5, 0.4909], ["N", "1b", 0.8675, 0.5, 0.1642]], "relaxed_in": "r²SCAN", "starting_structure": "a calculated one from the Materials Project"}, "ground_state": {"method": "r²SCAN", "program": "our DFT code", "energy_above_hull_meV_per_atom": 4, "magnetic_order": "none"}, "notes_on_the_results": {"notes": ["Charges from +3 to −3 were calculated, in a supercell of 64 atoms whose images lie 9.8 Å apart. There, at one mean-value k-point, away from Γ, VASP relaxed 50 defect structures with PBEsol, and then, with r²SCAN, the best at each charge that the defect held. A relaxation stops, often at its first step in the second functional, once it is predicted to gain under 4 meV more in the first or 8 meV in the second, and that gain is counted. One that runs out of steps may have up to 50 meV left. The size correction (after Kumagai and Oba) uses a static permittivity of 9.0 to 10.1 by axis. Of three sites it is on the one that is lowest at a charge of −3, by 0.15 and 0.27 eV in PBEsol. Its other charges were started only there, and on another site its levels may differ.", "Aligned by the mean electrostatic potential, HSE06's valence-band top lies 0.58 eV below r²SCAN's, and its conduction-band bottom 0.26 eV above r²SCAN's, whose gap is 2.88 eV with the supercell's settings. Unless it is said below, a deep level stays put while those edges move, so its depth changes by that edge's shift.", "At a charge of −3, its 4 nearest N (at first 1.95 Å away) move about 0.2 Å outwards. At a charge of −2, with one unpaired electron and 76% of the atoms' spin on two N, its 4 nearest N (at first 1.95 Å away) move about 0.2 Å outwards. At a charge of −1, with two unpaired electrons and 76% of the atoms' spin on three N, its 4 nearest N (at first 1.95 Å away) move about 0.2 Å outwards. At a charge of 0, with three unpaired electrons and 79% of the atoms' spin on four N, its 4 nearest N (at first 1.95 Å away) move about 0.2 Å outwards. At a charge of +3, one N atom nearby moves 2.1 Å, into the empty site, and then has 3 N at 1.52 to 1.56 Å.", "At a charge of +1 it or the atoms near it can rearrange, but the best such structure that was found misses being stable by 0.60 eV where it comes nearest: one N atom nearby moves 2.2 Å, into the empty site, and then has 3 N at 1.55 Å.", "These energies put the crystal 4 meV per atom above its competing phases of other formulas, which is within the functional's error, so it is taken as level with them, which narrows the chemical potentials' range or fixes them.", "At a charge of 0 the defect can capture an electron from the conduction-band bottom, which frees 2.05 eV. Its luminescence isn't settled, since the run at a charge of −1 with the atoms held didn't finish.", "The closed shell at a charge of +1 came out unstable beside a stable open one, from whose structure it wasn't started. So a lower form or spin of it may have been missed, and its energy and levels aren't settled.", "These numbers aren't settled, and are only for information. The charges that came out stable are +3, 0, −1, −2 and −3. With the Fermi level at the valence-band top, the formation energy came out at 6.97 eV at a charge of +1. Counted from the valence-band top, the runs put the level (+3/0) at 0.63 eV.", "The size correction reaches 2.9 eV, so the energy at a charge of −3 is less sure. Each charge's spin was chosen at a k-point that splits degenerate levels, and in PBEsol unless another came close there, so a higher one may be the true one. At a charge of +3 it has in effect become N on Ga's site beside a vacancy of N. No barrier to that change was calculated, so a plain vacancy may persist, with other levels. Only the nearest neighbours are listed, so longer bonds may be left out. HSE06 often makes so wide a gap too narrow, by a few tenths of an eV or, in the widest, by over 2 eV, so levels may lie further from one edge or both than is given, and one just inside the true gap may be missed. The edges' error also passes into the formation energies of charged states, and of those with a shallow or localised carrier.", "The remaining notes are on the crystal's structure and ground state.", "An estimate puts this formula's other structure higher. It rests on a stored DFT result in our DFT code's r²SCAN."]}, "run_times": {"this_property": ["Our DFT code, r²SCAN single point (8 atoms, 90 k-points): 5 s on 4 vCPUs (AMD EPYC 9R45).", "Our DFT code, HSE06 single point with band energies (8 atoms, 108 k-points, bands at 1 k-point): 26 s on 16 vCPUs (Intel Xeon).", "Our DFT code, r²SCAN single point with band energies (8 atoms, 216 k-points, bands at 4 k-points): 6 s on 4 vCPUs (AMD EPYC 9R45).", "Our DFT code, r²SCAN DFPT Γ-point phonons, permittivity and Born charges with their ground state (8 atoms, 168 k-points, further k-points of its own for the field's response): 50 s on 4 vCPUs (Intel Xeon Platinum 8488C).", "pydefect, finite-size charge corrections, 55 runs: 2 to 3 s each on 4 vCPUs, summing to 2.3 min.", "Its runs, timed or not, include those on the perfect crystal, and any on an element, but not those behind its hull of competing phases."]}}